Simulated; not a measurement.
{"series": "P atoms through openings in monolayer h-BN", "what_changes": "the opening", "about": "These values are gathered from the members' own records, and the series may have further members that aren't given here. A pair of members is compared in the methods that have both. The methods disagree on it if two put it in opposite orders, each by more than any stated margin, and it's otherwise too close to tell if one is within that margin. Signs are counted likewise. A percentage is null where the mean size is within the margin. Agreement between methods doesn't show that they're right.", "quantities": [{"quantity": "the barrier for one neutral atom to pass through, from where it lands on the upper face (0 where it falls into the opening; a low one can hide a deep trap, as it leaves out the energy to get away), in eV", "methods_and_checks": ["Plane-wave PAW DFT in VASP 6.6.1, on a neutral, free-standing sheet. r²SCAN+rVV10 (in TaS₂ and NbS₂, rev-vdW-DF2) relaxed the minima and paths, which the learned potential PET-MAD-S 1.6 proposed, and the other functionals are single points at its structures. Energies are static, with no zero-point terms. This kind missed its only measured barrier: r²SCAN+rVV10 gives 4.2 eV for H through flat graphene, four times the 1.0 eV that one lab infers for it (Sun et al., arXiv:1912.09220), perhaps of another process. H's binding to graphene is within 3% of a value inferred from its lifetime on graphite, and Si's bond in graphene's vacancy within 4% of its imaged length. Six of seven observed sites or moments are right. The exception is H on h-BN, which is seen on B in a thin film, and here rests unbonded. Nothing is checked for the chalcogenides, or for a barrier at a defect. The search can miss a lower path or minimum. Two random cases that were searched again, harder and from another seed, gave the same within 1 meV, which is too few to say how often. The cell's size is still untested for atoms. The other functionals are at the main one's lattice constant, so part of their spread is strain. In graphene and h-BN, RPBE gains about 0.8 eV for each Å by which the sheet's bonds lengthen in all, which can be most of a low barrier, and rev-vdW-DF2 a third of that. "], "members": [{"member": "a 21.8° tilt boundary of pentagons and heptagons, with B–B bonds", "note": "In r²SCAN+rVV10 the top lies 1.7 eV over the free atom, so a landed atom leaves the sheet more easily than it passes, unless leaving has as high a barrier, which wasn't calculated.", "r²SCAN+rVV10": 3.67, "HSE06+D3(BJ)": 3.74, "rev-vdW-DF2": 3.44, "RPBE+D3(0)": 3.38}, {"member": "a Stone–Wales defect", "note": "In the atom's deepest minimum the rotated bond has turned back, so the defect is gone, which gains the sheet alone 7.1 eV in r²SCAN+rVV10. So no binding energy is given. There is no barrier to give, as no path gave a reliable top. The roughly relaxed images of a path with no reliable top rise to about 1.4 eV over the upper landing, in r²SCAN+rVV10 on the quicker settings, though they may have skipped a higher point, or lie over a lower way."}, {"member": "no defect", "note": "In r²SCAN+rVV10 the top lies 5.8 eV over the free atom, so a landed atom leaves the sheet more easily than it passes, unless leaving has as high a barrier, which wasn't calculated. In r²SCAN+rVV10 the cell's moment is 3 μB at the upper landing and 1 at the top, so the barrier assumes that the spin changes freely on the way. At the top of the path the guest has pulled one of the sheet's atoms from its place.", "r²SCAN+rVV10": 5.9, "HSE06+D3(BJ)": 5.95, "rev-vdW-DF2": 5.64, "RPBE+D3(0)": 5.75}, {"member": "a single B vacancy", "note": "In r²SCAN+rVV10 the top lies 6.3 eV under the free atom, so the barrier and any rate are only those of moving between two bound sites, and not of getting free. In r²SCAN+rVV10 the opening holds the atom 10.4 eV more tightly than the perfect sheet's face does, so getting away costs more than passing.", "r²SCAN+rVV10": 4.25, "HSE06+D3(BJ)": 4.29, "rev-vdW-DF2": 4.29, "RPBE+D3(0)": 4.38}, {"member": "a single B vacancy whose 3 rim atoms are replaced by O", "note": "In r²SCAN+rVV10 the top lies 2.2 eV over the free atom, so a landed atom leaves the sheet more easily than it passes, unless leaving has as high a barrier, which wasn't calculated. In r²SCAN+rVV10 the cell's moment is 3 μB at the upper landing and 1 at the top, so the barrier assumes that the spin changes freely on the way.", "r²SCAN+rVV10": 2.33, "HSE06+D3(BJ)": 2.37, "rev-vdW-DF2": 1.94, "RPBE+D3(0)": 2.09}, {"member": "a single N vacancy", "note": "In r²SCAN+rVV10 the top lies 5.0 eV under the free atom, so the barrier and any rate are only those of moving between two bound sites, and not of getting free. In r²SCAN+rVV10 the opening holds the atom 7.2 eV more tightly than the perfect sheet's face does, so getting away costs more than passing.", "r²SCAN+rVV10": 2.3, "HSE06+D3(BJ)": 2.18, "rev-vdW-DF2": 2.31, "RPBE+D3(0)": 2.52}, {"member": "a divacancy", "note": "From above the atom relaxes as far as it does from below, so no barrier was found on the way in. What holds it back is the depth of its minimum. Another drop stopped further out, at a height of 0.6 Å and 0.3 eV higher in r²SCAN+rVV10, and the hop in from there wasn't climbed. In r²SCAN+rVV10 the opening holds the atom 7.3 eV more tightly than the perfect sheet's face does, so getting away costs more than passing.", "r²SCAN+rVV10": 0.0}, {"member": "a four-atom hole (one B and its three neighbours)", "note": "There is no barrier to give, as no path gave a reliable top. The roughly relaxed images of a path with no reliable top rise to about 1.3 eV over the upper landing, in r²SCAN+rVV10 on the quicker settings, though they may have skipped a higher point, or lie over a lower way."}, {"member": "a four-atom hole (one N and its three neighbours)", "note": "From above the atom relaxes as far as it does from below, so no barrier was found on the way in. What holds it back is the depth of its minimum. Another drop stopped further out, at a height of 2.9 Å and 8.2 eV higher in r²SCAN+rVV10, and the hop in from there wasn't climbed. In r²SCAN+rVV10 the opening holds the atom 8.3 eV more tightly than the perfect sheet's face does, so getting away costs more than passing.", "r²SCAN+rVV10": 0.0}, {"member": "a four-atom hole (one N and its three neighbours) whose 6 rim atoms are replaced by O", "note": "In r²SCAN+rVV10 the top lies 1.8 eV over the free atom, so a landed atom leaves the sheet more easily than it passes, unless leaving has as high a barrier, which wasn't calculated. In r²SCAN+rVV10 the cell's moment is 3 μB at the upper landing and 1 at the top, so the barrier assumes that the spin changes freely on the way.", "r²SCAN+rVV10": 1.95, "HSE06+D3(BJ)": 1.98, "rev-vdW-DF2": 1.82, "RPBE+D3(0)": 2.16}, {"member": "a four-atom hole (one N and its three neighbours) whose 6 rim atoms each carry one H", "note": "In r²SCAN+rVV10 the top lies 1.1 eV over the free atom, so a landed atom leaves the sheet more easily than it passes, unless leaving has as high a barrier, which wasn't calculated. In r²SCAN+rVV10 the cell's moment is 3 μB at the upper landing and 1 at the top, so the barrier assumes that the spin changes freely on the way. At the top the sheet's bonds are 0.49 Å longer in all than at the landing. By a fit across our cases, that alone lowers RPBE+D3(0)'s value by about 0.4 eV, as the sheet isn't at its own lattice constant, so the spread here isn't that of the fully relaxed methods.", "r²SCAN+rVV10": 1.32, "HSE06+D3(BJ)": 1.36, "rev-vdW-DF2": 1.04, "RPBE+D3(0)": 1.26}, {"member": "a six-atom hole (one ring)", "note": "From above the atom relaxes as far as it does from below, so no barrier was found on the way in. What holds it back is the depth of its minimum. In r²SCAN+rVV10 the opening holds the atom 5.4 eV more tightly than the perfect sheet's face does, so getting away costs more than passing.", "r²SCAN+rVV10": 0.0}, {"member": "a six-atom hole (one ring) whose 6 rim atoms each carry one H", "note": "There is no barrier to give, as no path gave a reliable top. The roughly relaxed images of a path with no reliable top rise to about 1.0 eV over the upper landing, in r²SCAN+rVV10 on the quicker settings, though they may have skipped a higher point, or lie over a lower way."}], "agreement": {"margin": 0.1, "all methods": {"on_each_member's_sign": {"agree": 7, "disagree": 0}, "on_each_pair's_order": {"agree": 19, "disagree": 1, "too_close_to_tell": 1}}, "HSE06+D3(BJ) against r²SCAN+rVV10": {"on_each_member's_sign": {"agree": 7, "disagree": 0}, "on_each_pair's_order": {"agree": 20, "disagree": 0, "too_close_to_tell": 1}, "mean_difference": 0.0214, "mean_absolute_difference_as_percent_of_the_mean_size": 1.8, "mean_absolute_difference_in_changes_between_members_as_percent_of_their_mean_size": 3.1}, "rev-vdW-DF2 against r²SCAN+rVV10": {"on_each_member's_sign": {"agree": 7, "disagree": 0}, "on_each_pair's_order": {"agree": 20, "disagree": 0, "too_close_to_tell": 1}, "mean_difference": -0.177, "mean_absolute_difference_as_percent_of_the_mean_size": 6.2, "mean_absolute_difference_in_changes_between_members_as_percent_of_their_mean_size": 10.1}, "RPBE+D3(0) against r²SCAN+rVV10": {"on_each_member's_sign": {"agree": 7, "disagree": 0}, "on_each_pair's_order": {"agree": 19, "disagree": 0, "too_close_to_tell": 2}, "mean_difference": -0.0257, "mean_absolute_difference_as_percent_of_the_mean_size": 6.0, "mean_absolute_difference_in_changes_between_members_as_percent_of_their_mean_size": 13.7}}}, {"quantity": "the atom's binding energy in the deepest minimum that was found at the opening with the sheet's atoms in their places, from the free atom (positive where it binds), in eV", "methods_and_checks": ["Plane-wave PAW DFT in VASP 6.6.1, on a neutral, free-standing sheet. r²SCAN+rVV10 (in TaS₂ and NbS₂, rev-vdW-DF2) relaxed the minima and paths, which the learned potential PET-MAD-S 1.6 proposed, and the other functionals are single points at its structures. Energies are static, with no zero-point terms. This kind missed its only measured barrier: r²SCAN+rVV10 gives 4.2 eV for H through flat graphene, four times the 1.0 eV that one lab infers for it (Sun et al., arXiv:1912.09220), perhaps of another process. H's binding to graphene is within 3% of a value inferred from its lifetime on graphite, and Si's bond in graphene's vacancy within 4% of its imaged length. Six of seven observed sites or moments are right. The exception is H on h-BN, which is seen on B in a thin film, and here rests unbonded. Nothing is checked for the chalcogenides, or for a barrier at a defect. The search can miss a lower path or minimum. Two random cases that were searched again, harder and from another seed, gave the same within 1 meV, which is too few to say how often. The cell's size is still untested for atoms. The other functionals are at the main one's lattice constant, so part of their spread is strain. In graphene and h-BN, RPBE gains about 0.8 eV for each Å by which the sheet's bonds lengthen in all, which can be most of a low barrier, and rev-vdW-DF2 a third of that. "], "members": [{"member": "a 21.8° tilt boundary of pentagons and heptagons, with B–B bonds", "r²SCAN+rVV10": 1.98, "HSE06+D3(BJ)": 1.92, "rev-vdW-DF2": 2.05, "RPBE+D3(0)": 2.0}, {"member": "no defect", "note": "At the top of the path the guest has pulled one of the sheet's atoms from its place.", "r²SCAN+rVV10": 0.14, "HSE06+D3(BJ)": 0.16, "rev-vdW-DF2": 0.16, "RPBE+D3(0)": 0.14}, {"member": "a single B vacancy", "r²SCAN+rVV10": 10.57, "HSE06+D3(BJ)": 11.06, "rev-vdW-DF2": 10.77, "RPBE+D3(0)": 10.15}, {"member": "a single B vacancy whose 3 rim atoms are replaced by O", "r²SCAN+rVV10": 0.15, "HSE06+D3(BJ)": 0.17, "rev-vdW-DF2": 0.17, "RPBE+D3(0)": 0.14}, {"member": "a single N vacancy", "r²SCAN+rVV10": 7.32, "HSE06+D3(BJ)": 7.57, "rev-vdW-DF2": 7.18, "RPBE+D3(0)": 6.82}, {"member": "a divacancy", "r²SCAN+rVV10": 7.43, "HSE06+D3(BJ)": 7.66, "rev-vdW-DF2": 6.99, "RPBE+D3(0)": 6.53}, {"member": "a four-atom hole (one B and its three neighbours)", "r²SCAN+rVV10": 3.58, "HSE06+D3(BJ)": 3.64, "rev-vdW-DF2": 3.43, "RPBE+D3(0)": 3.16}, {"member": "a four-atom hole (one N and its three neighbours)", "r²SCAN+rVV10": 8.45, "HSE06+D3(BJ)": 8.59, "rev-vdW-DF2": 7.51, "RPBE+D3(0)": 6.81}, {"member": "a four-atom hole (one N and its three neighbours) whose 6 rim atoms are replaced by O", "r²SCAN+rVV10": 0.17, "HSE06+D3(BJ)": 0.18, "rev-vdW-DF2": 0.19, "RPBE+D3(0)": 0.14}, {"member": "a four-atom hole (one N and its three neighbours) whose 6 rim atoms each carry one H", "r²SCAN+rVV10": 0.19, "HSE06+D3(BJ)": 0.21, "rev-vdW-DF2": 0.2, "RPBE+D3(0)": 0.16}, {"member": "a six-atom hole (one ring)", "r²SCAN+rVV10": 5.53, "HSE06+D3(BJ)": 5.62, "rev-vdW-DF2": 5.66, "RPBE+D3(0)": 5.36}, {"member": "a six-atom hole (one ring) whose 6 rim atoms each carry one H", "note": "In r²SCAN+rVV10 a minimum with an atom of the sheet out of its place lies 1.28 eV deeper.", "r²SCAN+rVV10": 0.41, "HSE06+D3(BJ)": 0.44, "rev-vdW-DF2": 0.61, "RPBE+D3(0)": 0.45}], "agreement": {"margin": 0.1, "all methods": {"on_each_member's_sign": {"agree": 12, "disagree": 0}, "on_each_pair's_order": {"agree": 58, "disagree": 1, "too_close_to_tell": 7}}, "HSE06+D3(BJ) against r²SCAN+rVV10": {"on_each_member's_sign": {"agree": 12, "disagree": 0}, "on_each_pair's_order": {"agree": 59, "disagree": 0, "too_close_to_tell": 7}, "mean_difference": 0.108, "mean_absolute_difference_as_percent_of_the_mean_size": 3.1, "mean_absolute_difference_in_changes_between_members_as_percent_of_their_mean_size": 3.6}, "rev-vdW-DF2 against r²SCAN+rVV10": {"on_each_member's_sign": {"agree": 12, "disagree": 0}, "on_each_pair's_order": {"agree": 59, "disagree": 1, "too_close_to_tell": 6}, "mean_difference": -0.0833, "mean_absolute_difference_as_percent_of_the_mean_size": 5.1, "mean_absolute_difference_in_changes_between_members_as_percent_of_their_mean_size": 7.3}, "RPBE+D3(0) against r²SCAN+rVV10": {"on_each_member's_sign": {"agree": 12, "disagree": 0}, "on_each_pair's_order": {"agree": 58, "disagree": 1, "too_close_to_tell": 7}, "mean_difference": -0.338, "mean_absolute_difference_as_percent_of_the_mean_size": 9.1, "mean_absolute_difference_in_changes_between_members_as_percent_of_their_mean_size": 11.5}}}]}